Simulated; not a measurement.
{"material": "amorphous SiO₂/largely crystalline HfO₂ with an oxide layer of 75% Ca and 25% Ti", "family": "dipole layers between amorphous silica and largely crystalline hafnia", "design": {"dopant": "Ti", "codopant": "Ca", "share": 75}, "added_cations_1e14_per_cm2": {"Ca": 5.44, "Ti": 1.81}, "method": "Learned potentials made this structure. NEP89 quenched the two films, and PET-MAD relaxed them, and then, with every mass set to 25 u, melted the middle of the stack at 5000 K, held it at 3200 K for 4.5 ps, cooled it to 1400 K in 9 ps and then to 100 K, and relaxed it. r²SCAN at 500 eV (PAW, Γ point, dipole correction) then relaxed it for up to 12 steps, towards 0.12 eV/Å. Atoms tagged 0 stayed where the potentials put them, and those tagged 2 moved as one body. The undoped stacks' and crystalline oxides' values were calculated beforehand in the DFT code, with the same PAW files. A threshold shift is the vacuum step of a blank, which is the same stack with a layer of HfO₂, less this stack's.", "check_against_measurements": "This method missed its check: for six elements, differences between mean shifts were 0.32 V off, where 0.25 was allowed and predicting no change gives 0.44. That supports a large change's direction, and not its size. The other quantities are unchecked. No measured shift was compared for Ca. Measured with Ti alone, in other stacks: about +0.25 V for 1 nm of its oxide (Maeng et al., Applied Physics Letters 96, 082905, 2010).", "limits": "There is no silicon channel, gate metal or fixed charge, and the layer was put at the interface by hand. The potentials have no explicit long-range electrostatics. PET-MAD's energies favour large dipoles more than r²SCAN's do, so it probably exaggerates differences between layers. The slab's free faces can set its gap. The melt's height is fixed by an assumed volume for each oxide, which the added thickness mostly repeats.", "note": "This is one small glass. Its step scatters from glass to glass by 0.6 to 1.2 V, depending on the layer, so only the mean of many is a prediction. A state's shares are as the DFT code divides it among the atoms, and another division would give other shares.", "zero_of_the_shifts": "The blank only adds HfO₂ to HfO₂, which should shift nothing, yet its vacuum step lies 0.26 ± 0.05 V from that of the stack with no layer, for an unknown cause. So the zero of these shifts is unsure by about that much, and those from the blank were mostly more negative than the measured ones.", "threshold_shift_of_all_cells_V": {"mean": -0.563, "standard_error": 0.072, "cells": 128, "mean_from_the_stack_with_no_layer": -0.298}, "r2SCAN": {"vacuum_step_hafnia_less_silica_eV": -0.519, "slab_gap_eV": 3.555, "highest_filled_state_shares": {"Si": 0.01, "O": 0.94, "Hf": 0.04, "Ca": 0.0, "Ti": 0.01}, "lowest_empty_state_shares": {"Si": 0.0, "O": 0.19, "Hf": 0.06, "Ca": 0.0, "Ti": 0.75}, "threshold_shift_V": -0.641, "largest_force_left_eV_per_angstrom": 0.107, "dopants": {"Ca": {"effective_coordination_number": 5.36, "oxygen_bond_angstrom": 2.394, "share_of_its_oxygens_on_Si": 0.79, "share_of_its_oxygens_on_Hf": 0.36}, "Ti": {"effective_coordination_number": 4.64, "oxygen_bond_angstrom": 1.927, "share_of_its_oxygens_on_Si": 0.36, "share_of_its_oxygens_on_Hf": 0.55}}, "Si_O_Si_bridges": 40, "oxygens_on_one_Si": 17, "O_O_bonds": 0}, "structure_from_the_learned_potentials": {"cell_angstrom": [10.5, 10.5, 29.0], "elements": "Si Si O O Si O Si O Si Si O O O O O O Si O O Si O O Si O O O O O Si O O O O Si O O Si Si O O Si O Si Si O O Si Si O O O O O O Si O O O O O O O Si O O Si O Si Si O O Si O O O O O O Hf O Hf O O O Hf O O O O O O O Hf O O Hf O O O Hf O Hf Hf Hf Hf O Hf O Hf Hf O Hf O O O O O Hf O O Hf Hf O O Hf Hf O O O O O O O O O Hf Hf O O O Hf O Hf Hf O Ca Ca O O O Ti Ti O Ca Ca O O Ca O O Ca O", "tags": "010100001110000111011110010011111110011000011100010101100011100111101110222111122111211111221222111121221221211221212112212121111211122211211112111111111111111111", "positions_angstrom": [[4.026, 0.804, 6.146], [8.247, 2.653, 12.148], [7.85, 9.579, 5.3], [3.012, 7.414, 10.526], [6.425, 9.243, 6.057], [7.815, 1.216, 8.513], [9.622, 6.257, 5.975], [5.628, 2.714, 8.793], [2.959, 6.389, 9.286], [2.796, 2.449, 10.771], [0.126, 4.972, 12.72], [0.784, 2.546, 5.455], [5.471, 4.987, 5.506], [0.204, 5.222, 5.274], [9.85, 6.064, 7.594], [5.702, 5.125, 9.738], [6.552, 1.651, 9.572], [2.096, 10.024, 9.723], [6.724, 6.075, 7.567], [5.792, 6.448, 8.809], [0.118, 4.786, 9.942], [3.204, 4.894, 9.759], [0.24, 4.083, 11.421], [9.876, 7.841, 5.628], [8.093, 5.905, 5.465], [4.273, 6.991, 8.407], [2.8, 4.302, 5.394], [1.184, 4.244, 7.467], [7.532, 8.185, 10.755], [5.696, 0.36, 10.03], [1.556, 6.529, 8.559], [2.294, 2.033, 9.253], [7.09, 2.215, 11.023], [4.568, 3.947, 9.248], [4.0, 5.621, 15.273], [3.598, 0.368, 7.679], [8.024, 10.09, 8.423], [3.103, 7.542, 12.177], [6.282, 7.68, 9.737], [4.524, 2.376, 5.99], [1.084, 0.961, 5.758], [5.212, 10.276, 5.673], [9.383, 9.387, 5.87], [5.935, 8.087, 13.185], [9.596, 2.953, 11.304], [4.274, 3.09, 10.729], [1.238, 4.073, 5.856], [2.177, 0.593, 8.468], [4.113, 4.438, 7.647], [3.036, 2.79, 15.758], [6.049, 7.687, 5.659], [2.815, 9.159, 12.204], [2.629, 0.649, 5.277], [8.259, 9.32, 9.838], [3.077, 1.318, 15.001], [6.734, 9.429, 7.66], [9.28, 9.691, 7.475], [1.032, 0.646, 7.346], [8.179, 6.869, 11.335], [1.696, 3.317, 11.552], [2.249, 6.646, 13.107], [10.432, 10.447, 5.176], [4.257, 4.004, 6.089], [8.556, 1.339, 13.037], [5.235, 9.296, 13.954], [1.965, 10.318, 11.464], [0.522, 0.146, 12.009], [0.467, 5.274, 8.488], [9.134, 3.34, 15.872], [6.72, 8.962, 11.97], [3.062, 1.05, 11.571], [6.55, 6.152, 5.972], [5.489, 9.786, 23.012], [7.955, 8.366, 21.669], [2.939, 9.909, 23.125], [6.044, 2.855, 19.077], [5.765, 1.099, 17.305], [0.243, 1.22, 21.128], [8.044, 6.213, 17.192], [10.462, 9.937, 23.168], [9.791, 1.363, 22.815], [6.118, 5.693, 16.928], [0.259, 8.133, 21.162], [10.1, 2.654, 14.792], [9.558, 4.7, 22.682], [1.793, 1.237, 14.068], [6.818, 6.928, 13.798], [6.954, 6.571, 19.545], [3.992, 9.799, 18.721], [0.117, 4.955, 20.973], [3.05, 6.567, 23.053], [7.979, 4.514, 21.498], [0.055, 1.221, 18.921], [0.554, 3.026, 22.961], [8.424, 6.392, 23.143], [6.71, 9.971, 21.442], [4.0, 4.485, 17.7], [8.856, 2.361, 19.683], [5.395, 4.966, 21.009], [9.583, 4.208, 19.287], [5.519, 1.31, 21.206], [5.81, 8.278, 18.777], [4.194, 8.249, 22.563], [1.884, 3.022, 21.436], [8.964, 9.385, 16.476], [2.707, 8.276, 21.149], [1.595, 9.972, 21.519], [8.895, 4.942, 15.706], [4.246, 1.063, 22.816], [4.845, 1.13, 19.174], [9.881, 6.073, 18.346], [9.616, 8.041, 22.72], [0.364, 6.452, 23.024], [5.427, 8.296, 20.904], [2.784, 4.814, 21.208], [8.96, 0.45, 17.873], [5.772, 1.753, 23.824], [5.654, 4.932, 18.931], [7.659, 8.164, 17.638], [8.641, 2.972, 23.524], [6.92, 6.341, 21.625], [0.616, 6.849, 16.959], [8.03, 0.882, 22.094], [7.645, 3.961, 12.884], [4.313, 4.95, 22.717], [2.299, 3.305, 17.591], [0.372, 8.894, 17.366], [3.36, 2.357, 19.021], [4.5, 6.71, 18.753], [3.47, 3.027, 22.886], [1.29, 10.164, 19.482], [7.766, 4.437, 18.372], [7.597, 2.735, 16.071], [5.542, 6.779, 22.999], [2.724, 1.158, 21.294], [1.677, 6.476, 21.454], [2.228, 9.738, 17.665], [1.431, 1.257, 17.462], [6.002, 4.305, 23.503], [4.647, 1.336, 14.447], [7.6, 2.094, 17.981], [2.529, 7.621, 17.039], [5.417, 10.133, 15.815], [6.831, 2.82, 22.584], [0.948, 3.173, 19.362], [5.271, 3.669, 15.795], [1.958, 4.765, 14.251], [1.408, 5.005, 16.642], [3.228, 0.011, 16.017], [9.454, 7.348, 15.873], [4.161, 6.545, 16.765], [10.354, 0.972, 13.762], [5.12, 8.324, 16.74], [8.919, 6.078, 13.608], [4.473, 9.212, 9.388], [7.335, 10.058, 15.598], [4.738, 7.285, 12.353], [6.302, 5.421, 11.97], [9.739, 3.063, 17.42], [10.005, 10.192, 14.872], [5.598, 0.622, 12.405], [6.548, 10.171, 19.464]]}, "structure_after_r2SCAN": {"cell_angstrom": [10.5, 10.5, 29.0], "elements": "Si Si O O Si O Si O Si Si O O O O O O Si O O Si O O Si O O O O O Si O O O O Si O O Si Si O O Si O Si Si O O Si Si O O O O O O Si O O O O O O O Si O O Si O Si Si O O Si O O O O O O Hf O Hf O O O Hf O O O O O O O Hf O O Hf O O O Hf O Hf Hf Hf Hf O Hf O Hf Hf O Hf O O O O O Hf O O Hf Hf O O Hf Hf O O O O O O O O O Hf Hf O O O Hf O Hf Hf O Ca Ca O O O Ti Ti O Ca Ca O O Ca O O Ca O", "tags": "010100001110000111011110010011111110011000011100010101100011100111101110222111122111211111221222111121221221211221212112212121111211122211211112111111111111111111", "positions_angstrom": [[4.026, 0.804, 6.146], [8.318, 2.676, 12.09], [7.85, 9.579, 5.3], [2.937, 7.415, 10.526], [6.425, 9.243, 6.057], [7.815, 1.216, 8.513], [9.622, 6.257, 5.975], [5.628, 2.714, 8.793], [2.953, 6.403, 9.283], [2.836, 2.436, 10.748], [0.185, 5.027, 12.63], [0.784, 2.546, 5.455], [5.471, 4.987, 5.506], [0.204, 5.222, 5.274], [9.85, 6.064, 7.594], [5.707, 5.134, 9.715], [6.587, 1.692, 9.57], [2.101, 9.995, 9.68], [6.724, 6.075, 7.567], [5.779, 6.46, 8.796], [0.084, 4.724, 9.911], [3.216, 4.912, 9.75], [0.315, 4.07, 11.392], [9.876, 7.841, 5.628], [8.093, 5.905, 5.465], [4.265, 7.025, 8.425], [2.8, 4.302, 5.394], [1.184, 4.244, 7.467], [7.586, 8.117, 10.689], [5.831, 0.383, 10.133], [1.544, 6.525, 8.563], [2.299, 2.042, 9.232], [7.189, 2.423, 10.902], [4.574, 3.954, 9.241], [4.076, 5.544, 15.006], [3.598, 0.368, 7.679], [8.024, 10.09, 8.423], [3.085, 7.55, 12.164], [6.298, 7.689, 9.706], [4.524, 2.376, 5.99], [1.084, 0.961, 5.758], [5.212, 10.276, 5.673], [9.383, 9.387, 5.87], [5.928, 7.995, 13.099], [9.772, 2.837, 11.394], [4.295, 3.106, 10.714], [1.238, 4.073, 5.856], [2.177, 0.593, 8.468], [4.113, 4.438, 7.647], [3.064, 2.755, 15.493], [6.049, 7.687, 5.659], [2.795, 9.161, 12.179], [2.629, 0.649, 5.277], [8.296, 9.293, 9.818], [3.129, 1.286, 14.734], [6.734, 9.429, 7.66], [9.28, 9.691, 7.475], [1.032, 0.646, 7.346], [8.231, 6.777, 11.212], [1.792, 3.368, 11.546], [2.245, 6.698, 13.146], [10.432, 10.447, 5.176], [4.257, 4.004, 6.089], [8.425, 1.269, 12.891], [5.224, 9.225, 13.822], [1.964, 10.303, 11.402], [0.479, 0.11, 11.853], [0.467, 5.274, 8.488], [9.15, 3.349, 15.582], [6.814, 8.851, 11.948], [3.046, 1.024, 11.491], [6.55, 6.152, 5.972], [5.455, 9.768, 22.729], [7.921, 8.348, 21.386], [2.906, 9.891, 22.842], [6.093, 2.83, 18.827], [5.788, 1.13, 17.028], [0.218, 1.21, 20.844], [8.053, 6.211, 16.908], [10.429, 9.919, 22.885], [9.757, 1.345, 22.532], [6.136, 5.677, 16.67], [0.215, 8.101, 20.876], [10.102, 2.664, 14.488], [9.524, 4.682, 22.4], [1.807, 1.208, 13.848], [6.802, 6.823, 13.703], [6.963, 6.547, 19.265], [3.998, 9.807, 18.405], [0.1, 4.918, 20.693], [3.017, 6.549, 22.77], [7.945, 4.496, 21.216], [0.066, 1.202, 18.639], [0.521, 3.008, 22.679], [8.39, 6.374, 22.86], [6.677, 9.953, 21.159], [4.045, 4.449, 17.412], [8.889, 2.37, 19.381], [5.373, 4.936, 20.723], [9.623, 4.215, 18.974], [5.485, 1.292, 20.924], [5.811, 8.228, 18.523], [4.16, 8.231, 22.281], [1.85, 3.004, 21.153], [8.944, 9.382, 16.218], [2.673, 8.258, 20.866], [1.562, 9.954, 21.236], [8.956, 4.955, 15.46], [4.212, 1.045, 22.533], [4.868, 1.124, 18.894], [9.925, 6.065, 18.025], [9.582, 8.024, 22.437], [0.33, 6.434, 22.741], [5.391, 8.274, 20.622], [2.751, 4.796, 20.926], [8.97, 0.447, 17.585], [5.738, 1.735, 23.541], [5.686, 4.885, 18.657], [7.667, 8.16, 17.359], [8.608, 2.954, 23.241], [6.886, 6.323, 21.343], [0.631, 6.852, 16.617], [7.996, 0.864, 21.811], [7.771, 3.981, 12.854], [4.28, 4.932, 22.435], [2.323, 3.276, 17.323], [0.369, 8.865, 17.074], [3.391, 2.355, 18.762], [4.504, 6.65, 18.484], [3.436, 3.009, 22.604], [1.274, 10.126, 19.194], [7.798, 4.433, 18.079], [7.621, 2.742, 15.774], [5.509, 6.761, 22.717], [2.69, 1.14, 21.012], [1.644, 6.458, 21.172], [2.229, 9.708, 17.384], [1.457, 1.238, 17.196], [5.968, 4.287, 23.221], [4.711, 1.32, 14.226], [7.64, 2.103, 17.701], [2.544, 7.6, 16.771], [5.413, 10.081, 15.656], [6.798, 2.802, 22.302], [0.971, 3.164, 19.063], [5.316, 3.601, 15.52], [2.023, 4.687, 14.062], [1.467, 4.99, 16.391], [3.245, -0.024, 15.74], [9.443, 7.37, 15.563], [4.167, 6.466, 16.519], [10.385, 0.965, 13.546], [5.136, 8.269, 16.511], [8.994, 6.175, 13.441], [4.506, 9.267, 9.533], [7.332, 10.049, 15.284], [4.728, 7.243, 12.241], [6.343, 5.32, 11.914], [9.761, 3.044, 17.115], [10.038, 10.195, 14.648], [6.209, 0.542, 12.539], [6.534, 10.137, 19.177]]}, "run_times": ["melt and quench of 2 cells with the learned potential PET-MAD, 64 runs (162 atoms): 3,599 to 6,695 s each on 4 vCPUs (AMD EPYC, Intel Xeon).", "r²SCAN relaxation, 128 runs (162 atoms): 122 to 796 s each on 16 vCPUs (AMD EPYC, Intel Xeon).", "HSE06 single point, 4 runs (162 atoms): 448 to 781 s each on 16 vCPUs (AMD EPYC, Intel Xeon)."]}